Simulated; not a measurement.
{"title": "HBr splitting its H–Br bond, from starts over Ta and O, on amorphous Ta₂O₅ with 4.7 OH per nm²", "sort": "an etchant's dissociation", "process": "chemical etching, by neutral molecules or atoms in a vacuum, with no ions, light or solvent", "equation": "the surface + HBr(g) → Br (held as an anion, with a Bader charge of -0.7, near the surface but with no covalent bond to it) + H (on 1 O)", "notation": "A star marks an atom that is bound to the rest of the solid, a dot a dangling bond, and (g) one molecule or atom in the gas.", "surface": "amorphous Ta₂O₅ with 4.7 OH per nm².", "molecules": ["HBr, hydrogen bromide"], "series": [{"series": "A molecule parts over two of the surface's atoms (the proton's relay: none; the surface: amorphous Ta₂O₅ with 4.7 OH per nm²; the atoms to which its halves are drawn: Ta and O)", "what_changes": "the etchant", "here": "HBr"}, {"series": "A molecule parts over two of the surface's atoms (the etchant: HBr; the proton's relay: none; the atoms to which its halves are drawn: a cation and O)", "what_changes": "the surface and its site", "here": "amorphous Ta₂O₅ with 4.7 OH per nm²; Ta and O"}], "method": {"slab": "The slab was cut from a glass that the learned potential PET-MAD-S 1.6 quenched from the melt, and that r²SCAN+rVV10 relaxed to zero stress. Its lower part is held, and carries three split water molecules. That potential placed the water, and annealed the slab, and r²SCAN+rVV10 then chose among several forms. For this record DFT relaxed all but the 49 held atoms of the slab's 102 (Ta₂₄H₁₂O₆₆), in a periodic cell of 11.13 by 11.42 Å at 92° (1.27 nm²) that is 27.5 Å high. The cell's sides and the held atoms' places were set beforehand, with our DFT code, another plane-wave PAW code.", "dft": "Plane-wave PAW DFT in VASP 6.6.1, with a cutoff of 500 eV, the Γ point alone, Gaussian smearing of 0.01 eV and a dipole correction. Each gas is one molecule in a box, at the same cutoff. The PAW datasets are VASP's Br_GW, H_GW, O_GW_new and Ta_sv_GW, whose projectors are applied in real space on slabs. Structures were converged on r²SCAN+rVV10's own forces, to 0.03 eV/Å unless a doubt says otherwise, by our optimiser, in which a learned potential only chooses the next point. Each energy is then a single point from a fresh start, with its total moment held at a whole number. Where a closed shell on a slab had orbitals that polarise easily, or a narrow gap, a start with opposed moments was tried too, and a triplet if that won, if the gap was narrow or, in r²SCAN+rVV10, if one atom had filled and empty levels close together. A molecule with a small gap was tried at other total moments. Other methods began from r²SCAN+rVV10's moments, and on a slab kept an open shell's total. The lowest state is given, and that search can miss a lower one. The values in HSE06-D3(BJ), rev-vdW-DF2 and RPBE are such single points on r²SCAN+rVV10's structures, and not those methods' own minima or saddles. RPBE has no dispersion term, so can put a state that dispersion binds, as it does a large adsorbed molecule, far too high. Short launches in RPBE start each run, seed its spins, and print the charges of r²SCAN+rVV10's orbitals, which they then hold still. Their energies and forces, of which VASP can warn, aren't used. HSE06's exact exchange is on VASP's coarser grid (PRECFOCK = Fast), which by an estimate puts about 1% of such cases off by 0.02 to 0.05 eV, or over 10% of a small value.", "search": "Paths were searched with the potential PET-MAD (PET-MAD-S 1.6, learned from r²SCAN without spin), with D3(BJ) added. From 16 choices of reacting atoms it relaxed 202 poses with the bonds half made, tried to climb from 36 of them to saddles, and drove the bonds from 16 other starts, and found 21 paths, repeats included. The choices were of these sorts: over two bonded atoms; over two atoms that aren't bonded. One of the lowest paths was then tried in DFT. A lower path, or another reaction altogether, may exist. Any barrier between the gas and the path's start wasn't searched for in DFT. Beside those counts, a second search from 40 new starts, with another learned potential, offered DFT two further paths.", "zero_point_terms": "They are harmonic, from the vibrations of 10 atoms at and around the reacting bonds, with all the others held. DFT's are from central differences of 0.03 Å, which soften the turning of an X–H, so that a free H₂'s or HF's reads up to about 200i cm⁻¹. "}, "known_errors": ["This sort of step hasn't been checked against measurements. Where 17 saddles from the same search were set against experiments, mostly for small molecules on silicon and metals, r²SCAN+rVV10's energy from the gas was off by 0.38 eV on average (70% of their mean size), and too low in 16. These checks, and any counts of repeated searches, are from calculations in our DFT code, another code. The quickest 26 of 28 steps that were searched afresh in both codes had the same sort of outcome, though in one a search found only a part of the path. Their r²SCAN+rVV10 barriers and other energies differed by a mean 0.018 eV (under 2%), and by at most 0.05 eV but for two reaction energies (0.13 and 0.28 eV), whose searches probably found different products. The other 2 weren't compared.", "In a random 44 steps with a whole barrier, a harder search from another seed moved that by a mean 0.04 eV (3%), and lowered no highest saddle by over 0.05 eV, but in two it found only a barrier 0.3 or 0.5 eV (5 or 48%) higher. Of eight with a partial or stray path, it lowered one by 1.05 eV (75% of those barriers' mean). Of 11 with no barrier, it gave a saddle in one. ", "Energies are electronic ones, extrapolated to no smearing, with no zero-point, thermal or entropy terms and no spin–orbit coupling. They hold for this slab and coverage, and the slab's size wasn't varied for this case."], "doubts": ["This is one patch of 1.3 nm² of one glass, whose sites differ from each other and from other patches'."], "reacting_bonds": {"mechanism_searched": "The molecule's Br is drawn towards Ta, but may end elsewhere. Its H is drawn towards O, but may end elsewhere.", "site_and_mechanism": "over two bonded atoms", "bonds_to_break": ["Br103–H104"], "pairs_that_the_search_drew_together": ["Ta74–Br103", "O71–H104"]}, "outcome": "No barrier was found along this path. DFT followed it downhill to the reacted state. It starts 0.29 eV below the reactants apart, with the gas's nearest atom 2.8 Å from one of the surface's. The gas can also stay whole, as the adsorbed complex, and the barrier from that is unknown.", "values": [{"quantity": "barrier from the path's start to its end", "definition": "No saddle was found, in r²SCAN+rVV10. The other methods didn't test that.", "eV": {"r²SCAN+rVV10": 0.0}}, {"quantity": "adsorption energy", "definition": "The energy of the adsorbed complex less that of the reactants apart. It's negative where the gas binds, before it reacts. Only places near the reacting sites were searched.", "eV": {"r²SCAN+rVV10": -0.44, "HSE06-D3(BJ)": -0.52, "rev-vdW-DF2": -0.4, "RPBE": 0.08}, "agreement": "The slab's 3 methods with dispersion agree on the sign, and span 0.12 eV, or 27% of r²SCAN+rVV10's value. RPBE, without dispersion, has the opposite sign to r²SCAN+rVV10.", "zero_point_term_to_add_eV": {"r²SCAN+rVV10": 0.04}}, {"quantity": "reaction energy", "definition": "The energy of the path's end less that of the reactants apart. It's negative where the step releases energy. The product is the minimum in which this path ends, and may not be the lowest.", "eV": {"r²SCAN+rVV10": -1.01, "HSE06-D3(BJ)": -1.05, "rev-vdW-DF2": -0.91, "RPBE": -0.36}, "agreement": "The slab's 3 methods with dispersion agree on the sign, and span 0.14 eV, or 14% of r²SCAN+rVV10's value. RPBE, without dispersion, has the same sign as r²SCAN+rVV10.", "zero_point_term_to_add_eV": {"r²SCAN+rVV10": 0.13}}], "notes": ["A separate search over sites and conformers found no product of this equation alone that lies more than 0.05 eV below this path's."], "states": {"about": "All of these are r²SCAN+rVV10's, unless a key names another method. An atom's number is its place in the cell, and a bonded neighbour is any atom within about 1.3 times the sum of the covalent radii, which at a saddle can be a mere contact. Energies count from the surface before the step, with any arriving gas far away. Stiff vibrations are the harmonic ones above 1300 cm⁻¹, of the atoms around the reacting bonds alone. A slab's gap and edges are those of the whole thin slab at its k-points, surface states and underside included, so they aren't the material's own. Where a molecule has no bound empty level, its LUMO is a state of its box. The dipole is the whole cell's, and is positive where its positive end is on top. Bader's charges are from VASP's smooth valence density, in basins that critic2 found, and in tests lay up to 0.23 e from those of our DFT code (about 6% of Si's, and 10% of H's). ", "in_order": [{"state": "the surface before the step", "is": "a minimum", "bonded_neighbours_Å": {"O71": "Ta62 1.91, Ta74 1.99", "Ta74": "O51 1.83, O81 1.86, O75 1.95, O71 1.99, O63 2.17, O44 2.24"}, "bader_charges_e": {"O71": -1.21, "Ta74": 2.92}, "gap_eV": {"r²SCAN+rVV10": 3.73, "HSE06-D3(BJ)": 4.8}, "band_edges_from_the_vacuum_eV": {"r²SCAN+rVV10": {"highest_filled": -6.64, "lowest_empty": -2.91}, "HSE06-D3(BJ)": {"highest_filled": -7.42, "lowest_empty": -2.62}}, "dipole_e_Å": 0.36}, {"state": "the arriving gas", "is": "a molecule of HBr", "lengths_Å": {"Br103–H104": 1.42}, "stiff_vibrations_per_cm": [2650], "bonded_neighbours_Å": {"Br103": "H104 1.42", "H104": "Br103 1.42"}, "bader_charges_e": {"Br103": -0.13, "H104": 0.13}, "homo_lumo_gap_eV": {"r²SCAN+rVV10": 6.77, "HSE06-D3(BJ)": 7.31}}, {"state": "the adsorbed complex", "is": "a minimum off the path, the lowest that was found with the gas whole, which may lie at another site", "energy_eV": -0.44, "lengths_Å": {"Br103–H104": 1.46, "H104–O70": 1.75, "H104–Ta83": 3.07}, "stiff_vibrations_per_cm": [2131], "bonded_neighbours_Å": {"O70": "Ta83 1.93, Ta60 1.99", "Ta83": "O100 1.90, O80 1.90, O70 1.93, O73 2.03, O64 2.08, O84 2.09", "Br103": "H104 1.46", "H104": "Br103 1.46"}, "bader_charges_e": {"O70": -1.2, "Ta83": 3.0, "Br103": -0.29, "H104": 0.27, "sum over the atoms from the gas": -0.03}, "gap_eV": {"r²SCAN+rVV10": 3.74, "HSE06-D3(BJ)": 4.74}, "dipole_e_Å": 0.22}, {"state": "the path's start", "is": "no minimum, but the point from which DFT's free relaxation began, as the potential's search placed it", "energy_eV": -0.29, "lengths_Å": {"Br103–H104": 1.42, "Ta74–Br103": 4.92, "O71–H104": 3.35}}, {"state": "the path's end", "is": "a minimum", "energy_eV": -1.01, "lengths_Å": {"Br103–H104": 2.0, "Ta74–Br103": 4.46, "O71–H104": 1.03}, "stiff_vibrations_per_cm": [2538], "bonded_neighbours_Å": {"O71": "H104 1.03, Ta62 2.03, Ta74 2.10", "Ta74": "O51 1.83, O81 1.85, O75 1.89, O71 2.10, O63 2.11, O44 2.26", "Br103": "none", "H104": "O71 1.03"}, "bader_charges_e": {"O71": -1.32, "Ta74": 2.92, "Br103": -0.69, "H104": 0.63, "sum over the atoms from the gas": -0.06}, "gap_eV": {"r²SCAN+rVV10": 3.17, "HSE06-D3(BJ)": 3.96}, "dipole_e_Å": -0.34}]}, "structures": {"about": "Positions in Å of the reacting groups and the atoms that hold them, with the vacuum along +z. The minima and saddles are r²SCAN+rVV10's. The slab is periodic in its plane, so two bonded atoms may be printed a cell apart.", "the path's start": "O44 7.69 6.82 13.01; O51 10.20 8.11 12.71; Ta62 8.20 10.16 14.17; O63 8.33 5.69 15.17; O71 8.66 8.48 14.97; Ta74 9.65 7.02 14.08; O75 9.95 5.43 12.99; O81 11.28 6.66 14.92; Br103 9.14 8.31 18.81; H104 9.27 7.15 17.99", "the path's end": "O44 7.69 6.82 12.98; O51 10.16 8.13 12.73; Ta62 8.15 10.25 14.15; O63 8.34 5.72 15.13; O71 8.64 8.48 15.01; Ta74 9.69 6.93 14.04; O75 9.98 5.43 12.92; O81 11.29 6.62 14.91; Br103 7.73 8.07 17.87; H104 8.33 8.28 15.97"}, "run_times": ["search for the step's paths with the learned potential PET-MAD and D3(BJ) (104 atoms): 2,576 s on 16 vCPUs (AMD EPYC).", "starts for a second search with the learned potential PET-MAD and D3(BJ) (104 atoms): 411 s on 8 vCPUs (AMD EPYC).", "searches for saddles and their ends with a learned potential, and not DFT (104 atoms): 53 s on one shared H100.", "single points on a second search's paths with the learned potential PET-MAD and D3(BJ) (104 atoms): 120 s on 4 vCPUs (Intel Xeon).", "r²SCAN+rVV10 relaxation in VASP, with the learned potential PET-MAD choosing the steps, 7 runs (102 to 104 atoms): 384 to 1,785 s each on 32 vCPUs (AMD EPYC, Intel Xeon).", "r²SCAN+rVV10 single point in VASP, after a rough start in RPBE, 9 runs (102 to 104 atoms): 267 to 799 s each on 32 vCPUs (AMD EPYC, Intel Xeon).", "r²SCAN+rVV10 relaxation of a molecule in VASP, with the learned potential PET-MAD choosing the steps (2 atoms): 61 s on 8 vCPUs (AMD EPYC).", "r²SCAN+rVV10 single point of a molecule in VASP, after a rough start in RPBE (2 atoms): 95 s on 8 vCPUs (AMD EPYC).", "r²SCAN+rVV10 search for saddles and their ends in VASP, with the learned potential PET-MAD choosing the steps (104 atoms): 1,171 s on 32 vCPUs (AMD EPYC).", "search for the lowest product with the learned potential PET-MAD and D3(BJ) (104 atoms): 531 s on 16 vCPUs (AMD EPYC).", "rev-vdW-DF2 single point of a molecule in VASP, after a rough start in RPBE (2 atoms): 32 s on 8 vCPUs (AMD EPYC).", "RPBE single point of a molecule in VASP, after a rough start in RPBE (2 atoms): 15 s on 8 vCPUs (AMD EPYC).", "HSE06-D3(BJ) single point of a molecule in VASP, after a rough start in RPBE (2 atoms): 23 s on 8 vCPUs (AMD EPYC).", "rev-vdW-DF2 single point in VASP, after a rough start in RPBE, 3 runs (102 to 104 atoms): 223 to 485 s each on 16 vCPUs (AMD EPYC).", "RPBE single point in VASP, after a rough start in RPBE, 3 runs (102 to 104 atoms): 253 to 454 s each on 16 vCPUs (AMD EPYC).", "HSE06-D3(BJ) single point in VASP, after a rough start in RPBE, 3 runs (102 to 104 atoms): 706 to 1,278 s each on 32 vCPUs (AMD EPYC).", "r²SCAN+rVV10 force constants by finite differences in VASP, 3 runs (102 to 104 atoms): 6,196 to 6,735 s each on 32 vCPUs (AMD EPYC).", "r²SCAN+rVV10 force constants by finite differences in VASP (2 atoms): 238 s on 8 vCPUs (AMD EPYC)."]}